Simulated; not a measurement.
{"material": "amorphous Hf₄₅Sr₂₂Ta₂₂Ti₁₁ oxide", "family": "amorphous high-κ oxides", "design": {"base": "Hf", "second": "Ti", "second_percent": 11, "third": "Ta", "third_percent": 22, "fourth": "Sr", "fourth_percent": 22, "nitrogen": 0}, "nominal_atomic_percent": {"Hf": 15.57, "O": 65.4, "Sr": 7.61, "Ta": 7.61, "Ti": 3.81}, "method": "One cell of this glass, which learned potentials quenched from the melt and DFT then relaxed. One cell's values scatter about the glass's. Springs kept the hot anions from pairing. So fast a quench leaves more disorder than a real glass has, and the composition may really crystallise or unmix. VASP then calculated the cells in r²SCAN+rVV10 at one k-point, without spin. A cell counts as relaxed if no force is over 0.15 eV/Å. A learned potential proposes how the ions follow a strain or a field, and directions in which it slides are pinned. That can leave one cell's modulus a fifth too high. The moduli are Voigt's averages, an upper bound. Neighbours are counted within 1.32 times the cation's usual distance to its three nearest anions, and their means are over the cations. The mean bond length averages each kind of bond's median. The formation energy is from the elements' crystals and molecules, whose runs had their own cutoff and k-meshes, with no correction. The electrons' responses are plain r²SCAN's. The spectrum is of independent electrons on a finer mesh, with the empty bands raised by HSE06's shift. Tauc's line is fitted where α is 30,000 to 200,000 per cm, and no gap is given where it ends well below the cells' lowest transitions. The index is at 633 nm, from ε∞ in a finite field, with that spectrum's dispersion.", "check_against_measurements": {"summary": "Against measurements on dense films and bulk glasses of oxides and oxynitrides, this method's mean error, and its root-mean-square error in a change, were: density 1% low and 5% (45 cases); Young's modulus 18% low and 21% (29 cases); index 1% high and 3% (34 cases); dielectric constant κ 3% low and 37% (76 cases); Tauc gap 13% low and 23% (31 cases, and 1 with no value). Over amorphous materials of all sorts, they were 1% high and 2% for 50 bond lengths, and 1% high and 13% for 53 coordination numbers. No formation energy or thermal conductivity was compared.", "properties": {"density": {"bar": "met", "least_change_taken_as_resolved": "12%"}, "Young's modulus": {"bar": "missed, with an error in a change of 21% (23% among films), against a bar of 11% and 64% for predicting no change", "least_change_taken_as_resolved": "26%"}, "refractive index": {"bar": "missed, with an error in a change of 4.1% among films, against a bar of 3.5% and 19% for predicting no change", "least_change_taken_as_resolved": "7%"}, "dielectric constant κ": {"bar": "missed, with an error in a change of 37% (45% among films), against a bar of 15% and 90% for predicting no change", "least_change_taken_as_resolved": "57%"}, "Tauc gap": {"bar": "missed, with an error in a change of 23%, against a bar of 9% and 39% for predicting no change", "least_change_taken_as_resolved": "26%"}, "mean bond length": {"bar": "missed, with an error in a change of 2.7% among films, against a bar of 2% and 22% for predicting no change", "least_change_taken_as_resolved": "4%"}, "mean coordination number": {"bar": "missed, with an error in a change of 13% (15% among films), against a bar of 10% and 69% for predicting no change", "least_change_taken_as_resolved": "17%"}}}, "atoms_in_the_cell": {"Hf": 16, "O": 66, "Sr": 8, "Ta": 8, "Ti": 3}, "density_g_per_cm3": 7.494, "youngs_modulus_gpa": 107.211, "mean_coordination": 6.4, "mean_bond_length_angstrom": 2.2, "formation_energy_ev_per_atom": -3.456, "bulk_modulus_gpa": 84.61, "shear_modulus_gpa": 41.593, "failures": [], "structure_from_the_learned_potential": {"cubic_cell_side_angstrom": 11.178, "positions_angstrom": {"Hf": [[1.755, 5.813, 5.11], [4.712, 4.928, 6.319], [10.777, 0.731, 0.812], [4.274, 7.508, 3.826], [11.112, 8.096, 8.0], [5.106, 4.202, 9.904], [8.711, 7.073, 1.602], [11.176, 8.652, 0.261], [2.201, 2.493, 0.231], [3.002, 6.857, 8.491], [4.782, 0.84, 8.86], [5.524, 1.561, 0.827], [1.557, 10.511, 9.297], [9.804, 9.9, 2.97], [8.083, 6.482, 9.779], [11.042, 5.112, 10.149]], "O": [[7.356, 7.384, 0.227], [0.243, 5.22, 0.972], [10.622, 9.572, 6.689], [3.568, 1.639, 1.374], [0.273, 6.783, 6.368], [3.229, 9.359, 2.861], [3.718, 5.613, 9.783], [2.527, 7.972, 4.808], [0.322, 0.639, 8.048], [3.774, 5.696, 4.667], [11.117, 0.867, 5.406], [4.868, 6.865, 7.078], [6.805, 8.899, 6.232], [5.96, 0.398, 10.385], [6.965, 2.707, 9.749], [2.79, 4.318, 0.995], [10.712, 9.369, 9.499], [5.538, 1.488, 2.964], [5.027, 3.758, 7.855], [8.71, 7.018, 4.651], [9.641, 10.065, 0.738], [1.584, 7.57, 1.258], [9.034, 4.588, 10.579], [9.695, 6.556, 8.34], [1.184, 0.752, 10.686], [5.595, 9.152, 3.786], [3.846, 2.39, 9.864], [7.86, 5.544, 2.494], [3.699, 6.604, 2.211], [7.312, 8.095, 8.815], [1.852, 8.788, 7.887], [5.24, 10.632, 1.498], [8.018, 8.727, 2.622], [1.022, 6.595, 9.208], [6.651, 5.328, 9.24], [1.845, 4.471, 3.462], [2.694, 5.386, 7.022], [9.873, 0.702, 2.692], [8.578, 5.035, 6.309], [8.45, 1.229, 6.173], [8.456, 10.672, 7.853], [0.634, 2.286, 1.51], [3.912, 3.094, 5.434], [3.465, 10.749, 9.479], [8.947, 3.743, 4.059], [8.415, 10.139, 4.684], [10.428, 8.044, 2.198], [7.53, 2.092, 1.268], [5.727, 10.248, 7.908], [10.548, 4.058, 8.238], [6.336, 4.277, 5.104], [0.922, 6.703, 3.475], [4.426, 8.187, 9.195], [5.874, 0.172, 4.979], [0.218, 9.446, 4.19], [9.898, 7.046, 10.993], [5.939, 1.339, 7.104], [1.188, 3.674, 10.024], [1.771, 9.145, 10.646], [3.287, 0.962, 7.147], [6.211, 6.804, 4.306], [9.502, 1.555, 10.68], [0.395, 4.312, 5.75], [0.682, 10.065, 1.795], [3.381, 0.442, 4.458], [5.433, 3.616, 0.613]], "Sr": [[0.059, 2.718, 3.795], [7.839, 1.609, 3.711], [7.962, 10.187, 10.168], [7.482, 3.202, 7.483], [3.951, 8.887, 0.331], [1.767, 2.984, 7.781], [1.86, 10.254, 5.826], [4.325, 3.797, 2.912]], "Ta": [[4.767, 10.875, 3.287], [10.318, 5.267, 6.871], [7.395, 8.384, 4.469], [10.146, 0.198, 6.816], [7.064, 10.911, 6.558], [1.399, 8.573, 3.01], [1.806, 5.638, 1.887], [7.859, 5.198, 4.373]], "Ti": [[4.368, 1.413, 5.784], [8.249, 2.851, 10.963], [5.755, 8.315, 7.973]]}}, "structure_relaxed_by_dft": {"cubic_cell_side_angstrom": 11.119, "positions_angstrom": {"Hf": [[1.785, 5.818, 5.12], [4.592, 4.912, 6.485], [10.715, 0.624, 0.827], [4.246, 7.538, 3.717], [10.996, 8.063, 7.88], [5.058, 4.245, 9.97], [8.674, 6.963, 1.575], [0.036, 8.51, 0.184], [2.257, 2.27, 0.341], [2.955, 6.929, 8.589], [4.812, 1.006, 8.741], [5.518, 1.627, 0.736], [1.465, 10.454, 9.179], [9.707, 9.791, 2.933], [8.036, 6.407, 9.68], [11.053, 4.968, 10.17]], "O": [[7.282, 7.159, 0.223], [0.259, 5.019, 1.038], [10.533, 9.541, 6.599], [3.611, 0.859, 1.32], [0.271, 6.761, 6.295], [3.252, 9.324, 2.656], [3.694, 5.658, 9.866], [2.494, 8.019, 4.677], [0.247, 0.682, 7.996], [3.815, 5.828, 4.814], [11.114, 0.877, 5.346], [4.82, 6.852, 7.208], [6.677, 8.875, 6.192], [5.739, 0.197, 10.343], [6.811, 2.469, 9.719], [2.837, 4.029, 1.185], [10.631, 9.306, 9.422], [5.314, 1.797, 2.902], [4.752, 3.557, 7.997], [8.58, 6.984, 4.769], [9.572, 9.924, 0.716], [1.545, 7.414, 1.201], [9.001, 4.47, 10.449], [9.577, 6.567, 8.21], [1.136, 0.694, 10.618], [5.491, 9.175, 3.775], [4.061, 2.326, 10.214], [7.882, 5.459, 2.522], [3.665, 6.431, 2.22], [7.232, 8.074, 8.82], [1.81, 8.734, 7.797], [5.932, 10.769, 1.716], [7.97, 8.601, 2.604], [0.946, 6.547, 9.211], [6.646, 5.17, 9.075], [1.925, 4.443, 3.549], [2.628, 5.437, 7.111], [9.776, 0.646, 2.668], [8.63, 4.888, 6.28], [8.412, 1.267, 6.068], [8.362, 10.65, 7.747], [0.723, 2.084, 1.613], [3.827, 3.23, 5.446], [3.325, 10.95, 9.25], [8.805, 3.66, 4.066], [8.295, 10.104, 4.65], [10.394, 7.954, 2.163], [7.538, 2.035, 1.203], [5.653, 10.303, 7.817], [10.586, 4.034, 8.276], [6.273, 4.385, 5.31], [0.941, 6.618, 3.436], [4.367, 8.302, 9.205], [5.8, 0.276, 4.817], [0.224, 9.401, 4.094], [9.845, 6.894, 10.902], [5.926, 1.414, 6.957], [1.303, 3.508, 10.083], [1.816, 9.059, 10.505], [3.305, 1.052, 7.041], [6.158, 6.752, 4.086], [9.455, 1.453, 10.56], [0.459, 4.267, 5.761], [0.683, 9.977, 1.678], [3.301, 0.559, 4.38], [5.548, 3.722, 0.706]], "Sr": [[0.026, 2.732, 3.783], [7.707, 1.547, 3.582], [7.926, 10.224, 10.105], [7.424, 3.202, 7.472], [4.048, 9.58, 0.132], [1.742, 2.95, 7.711], [1.864, 10.252, 5.732], [4.574, 4.11, 3.005]], "Ta": [[4.688, 10.984, 3.093], [10.327, 5.219, 6.878], [7.252, 8.354, 4.417], [10.058, 0.235, 6.711], [6.988, 10.895, 6.428], [1.393, 8.501, 2.908], [1.854, 5.512, 1.92], [7.803, 5.18, 4.426]], "Ti": [[4.313, 1.514, 5.636], [8.219, 2.747, 10.832], [5.688, 8.362, 7.97]]}}, "run_times": ["melt and quench on the learned potential PET-MAD-S 1.6 (with VASP's single points, to correct its pressure), 6 runs (101 to 104 atoms): 8,301 to 12,573 s each on 4 vCPUs (AMD EPYC).", "r²SCAN+rVV10 relaxation in VASP, 6 runs (101 to 104 atoms): 676 to 2,607 s each on 16 vCPUs (AMD EPYC).", "r²SCAN response to a field in VASP, 4 runs (102 to 104 atoms): 1,795 to 2,273 s each on 16 vCPUs (AMD EPYC, Intel Xeon).", "r²SCAN+rVV10 force constants in VASP, 4 runs (102 to 104 atoms): 958 to 1,618 s each on 16 vCPUs (AMD EPYC).", "r²SCAN+rVV10 elastic constants in VASP, 6 runs (101 to 104 atoms): 1,257 to 3,030 s each on 16 vCPUs (AMD EPYC, Intel Xeon).", "HSE06 levels in VASP, 4 runs (102 to 104 atoms): 266 to 382 s each on 16 vCPUs (AMD EPYC).", "r²SCAN optical spectrum in VASP, 4 runs (102 to 104 atoms): 720 to 1,767 s each on 16 vCPUs (AMD EPYC, Intel Xeon)."]}